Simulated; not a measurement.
{"formula": "Y4AsTeSe2", "space_group": "P2/m", "property": "orbital make-up of the electronic states", "method": {"name": "r²SCAN+rVV10, with Löwdin's projections of the states", "program": "our DFT code", "known_error": "In our tests on 61 crystals, our DFT code and VASP agreed within 0.05 eV on a centre and 1 point on a share nine times in ten, but another choice of orbitals often changes a share by 10 to 60% of itself, and typically moves a centre by 0.1 eV, or by 0.3 for an early metal's d and 0.7 for a metal's p."}, "notes": ["Our DFT code projects the states on free atoms' orbitals, made orthogonal by Löwdin's method, and our own script averages over energy, so counts and shares are approximate.", "A shell's centre is the mean energy of the middle 80% of its filled states, over all its element's atoms, and its marks are the means around their 10% and 90% points. Its count includes its share of the bonds, so a formally empty shell has one too.", "Energies are from the Fermi level, and states are counted down to −17 eV. A shell may have gaps between its marks, so its centre is a mean and needn't be a level. Weight in a distant band can pull a mark far out, and the centre too.", "Densities of states are of both spins, and are converged to about 5%, except beside narrow peaks and in dips. Those at the Fermi level are averaged over about 0.1 eV, so beside a steep edge they take in its tail.", "The rest of the states lies in shells that aren't named, such as most elements' outer s, or in no orbital, as between the atoms. Most metals' empty p shells aren't projected on, so their neighbours' counts and shares take in part of that weight.", "The d shell of Y is wide enough to take in part of the neighbours' states, so its weight in the filled states and at the Fermi level can be too high.", "These states are calculated without spin–orbit coupling, which would split Se 4p and Te 5p."], "values": {"filled_shells": {"Y 4d": {"electrons_per_atom": 2.2, "centre_eV": null, "lower_mark_eV": null, "upper_mark_eV": -0.4}, "As 4s": {"electrons_per_atom": 1.5, "centre_eV": -11.58, "lower_mark_eV": -11.7, "upper_mark_eV": -11.2}, "As 4p": {"electrons_per_atom": 3.9, "centre_eV": -3.45, "lower_mark_eV": -4.8, "upper_mark_eV": -2.8}, "Te 5s": {"electrons_per_atom": 1.6, "centre_eV": -12.91, "lower_mark_eV": -13.1, "upper_mark_eV": -12.5}, "Te 5p": {"electrons_per_atom": 4.5, "centre_eV": -4.5, "lower_mark_eV": -5.8, "upper_mark_eV": -3.3}, "Se 4p": {"electrons_per_atom": 4.6, "centre_eV": -5.11, "lower_mark_eV": -6.2, "upper_mark_eV": -3.8}}, "states_at_the_fermi_level_per_eV_per_atom": 0.38, "mean_states_per_eV_per_atom_in_ranges_from_the_fermi_level": {"−1.5 to 0 eV": 0.24, "−0.3 to 0 eV": 0.33, "0 to 0.3 eV": 0.41, "0 to 1.5 eV": 0.62}, "shares_at_the_fermi_level_percent": {"Y 4d": 84, "Se 4p": 4, "Te 5p": 3, "As 4p": 2, "the rest": 7}, "states_at_the_fermi_level_per_eV_per_atom_of_its_element": {"Y 4d": 0.65, "As 4s": 0.005, "As 4p": 0.065, "Te 5s": 0.003, "Te 5p": 0.081, "Se 4p": 0.061}}, "structure": {"cell": {"a": 7.128, "b": 4.13, "c": 7.26, "beta": 109.28}, "sites": [["Y", "2m", 0.263, 0, 0.7767], ["Y", "2n", 0.2474, 0.5, 0.2296], ["As", "1a", 0, 0, 0], ["Te", "1f", 0, 0.5, 0.5], ["Se", "1e", 0.5, 0.5, 0], ["Se", "1g", 0.5, 0, 0.5]], "relaxed_in": "r²SCAN+rVV10", "starting_structure": "a calculated one from the Alexandria database"}, "ground_state": {"method": "r²SCAN+rVV10", "program": "our DFT code", "energy_above_hull_meV_per_atom": 36, "magnetic_order": "none"}, "notes_on_the_results": {"notes": ["Part of Y 4d lies far down, among the s bands, which pull its lower mark down to −9.9 eV, and can pull its centre too, which comes out at −3.65 eV, so neither is given as a value.", "Within 1.5 eV of the Fermi level the density of states, per eV and atom and averaged over about 0.1 eV, is highest (0.95) at the upper end of that range. Within 1.5 eV of the Fermi level it is lowest (0.076) at the lower end of that range."]}, "run_times": {"this_property": ["Our DFT code, r²SCAN+rVV10 single point with density of states (8 atoms, 270 k-points, 1,600-point k-mesh for the density of states): 41 s on 16 vCPUs (AMD EPYC)."]}}